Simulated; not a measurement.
{"defect": "N in place of O", "place": "9.4 Å from the electrode's outer plane at interface 1, in the amorphous HfO₂", "stack": "amorphous HfO₂ between W(110) electrodes with 6.2 more O per nm²", "series": ["N in place of O, in a stack of amorphous HfO₂ between W(110) electrodes with 6.2 more O per nm², by its depth", "Impurities in place of O in the middle of the oxide, in a stack of amorphous HfO₂ between W(110) electrodes with 6.2 more O per nm², by the element", "N in place of O in the middle of the oxide, for amorphous HfO₂ between electrodes, by the electrode"], "model": "The clean cell has 250 atoms and an area of 114 Å², with sides of 10.4 and 11.0 Å. It repeats the electrode and the oxide with no vacuum, so it's a shorted capacitor with two interfaces, whose outer planes of metal are 19.9 Å apart. The electrode is 5 atomic planes of bcc W(110). It has r²SCAN's lattice. The oxide has 7 O atoms beyond its formula for each interface. So thin a glass lies partly in layers along the electrodes. The learned potential PET-MAD melted the oxide and cooled it over 19 ps to its bulk's density, with springs that kept the electrode whole and the layers from mixing. r²SCAN took the lowest of 3 such stacks, tried 28 local disturbances on it (none of the last round lowered it by over 0.06 eV), and relaxed its atoms and period. It is one model, and a real interface has many structures. A barrier comes from a straight line through the oxide's inner potentials, extended towards the metal, though in a glass they can bend. ", "method": "Plane-wave PAW DFT, with waves that fade out about a cutoff of 510 eV and end at 561, a shifted 2×2×1 k-mesh and 0.2 eV of Gaussian smearing, extrapolated to none. The meta-GGA r²SCAN and the screened hybrid HSE06 each relaxed all the atoms, and the meta-GGA LAK is a single point on r²SCAN's structures. Each functional's last run had a search for lower electronic states, and a free spin unless a note says otherwise. A hybrid gives the oxide the widest gap of these, and is the least suited to the metal. The learned potential PET-MAD relaxed 13 starts at this site. r²SCAN relaxed 1 of the resulting forms, and then the lowest with its ions moved as for a higher and a lower charge. HSE06 began from r²SCAN's lowest, from any near rival of another charge, and with those moves if a level lay near the Fermi level. Before r²SCAN's lowest form was chosen, another learned potential relaxed 64 distortions of the best so far, and r²SCAN relaxed 1 of the new forms that it gave. The lattice is the clean stack's. Every formation energy includes r²SCAN's step to a 4×4×1 mesh, which is −0.01 eV. The oxide's band edges are its bulk's in the same functional, lined up by the potential at its inner atoms. A glass's lie in the tails of its bands. The cell is neutral, so any charge on the defect comes from the electrodes, whose Fermi level sets it. Every value is for this cell's 8.8 × 10¹³ defects per cm², with no correction to a lone defect. Inside the oxide that density favours smaller charges, lowers a positive defect's levels and raises a negative one's. No value has vibrations or temperature.", "known_errors": "Against 10 measured barriers for electrons, in stacks with stoichiometric interfaces, HSE06 was 1.34 eV off on average (42% of their size), mostly too low. That failed our check, as it did no better between like cases than predicting no change. Against 8 measured barriers for electrons, in stacks with oxidised interfaces, HSE06 was 0.80 eV off on average (25% of their size), mostly too low. That failed our check, as it did no better between like cases than predicting no change. A defect's shift of the barrier had the measured sign in 9 of 9 cases in HSE06, as a median over sites, though 7 of those medians were under 0.1 eV. No formation energy or size of a shift was checked. Where this model's barriers differ from a real gate's, a defect inside the oxide can take another charge there, and its energy differs by about its charge times that. In r²SCAN, doubling the cell's area (at one k-point) lowered the formation energies of charged defects inside the oxide by 0.07 to 0.21 eV in HfO₂ (four cases, averaging 3.5% of their mean size) and by 0.4 to 0.5 eV in SiO₂ (three, 23%). It moved two in amorphous Al₂O₃ by −0.1 and +0.7 eV, the second of which had rebuilt the small cell's glass, and two at an interface by up to 0.06 eV. A harder search, from other random starts, agreed within 0.02 eV in 22 of 23 sampled cases, and lowered one O vacancy in a glass by 1.4 eV (23%). Both used only PET-MAD. Further starts from another learned potential lowered 5 of 50 cases by over 0.1 eV, by a median of 0.4 eV (19%) and up to 4.8, and the method says whether this case had those. No search annealed, so a lower form can still be missed, above all in a glass.", "notes": ["In HSE06 the bonding also changed over 5 Å from the defect (Hf122–O142), which is particular to this model, and the bands' shifts include that dipole."], "conventions": "A formation energy exchanges atoms with N₂ molecules and O₂ molecules. Edges and peaks count from the Fermi level, and the near atoms' places from the defect, with z rising through the oxide from interface 1 to 2. The barrier runs from the Fermi level to the oxide's conduction edge, and HSE06's is for its own relaxed stack. The bands' shift fades towards a far electrode because the two are shorted. A peak is one in the density of Kohn–Sham states on the oxide's atoms near the defect, between −5 and +2.8 eV, and isn't a charge transition level. An orbital of both spins that lay wholly on those atoms would count as two states. The defect's charge state counts from the clean site, and is inferred from the count of electrons, the spin and the electrode's gain of Bader electrons, where those agree. Other charge states are given if they were found within 0.7 eV in r²SCAN, or 0.35 in HSE06. The electrode's gain is a tenth to four fifths of the charge, since the oxide's polarisation offsets part of it, and its outer layer can take part.", "the_site_in_the_clean_stack_in_r²SCAN": [{"atom": "O161", "bonds_angstrom": ["Hf 2.10", "Hf 2.19", "Hf 2.20", "Hf 2.20"], "bader_charge": -1.39}], "formation_energy_eV": {"HSE06": 2.75, "LAK": 2.69, "r²SCAN": 2.69}, "inferred_charge_state": {"HSE06": "−1", "LAK": "−1", "r²SCAN": "−1"}, "agreement_of_the_functionals": {"formation_energy": "the same sign in all, with a spread of 0.06 eV, or 2% of its mean size"}, "relaxed_structure": {"HSE06": {"bonds_angstrom": {"N251": {"Hf156": 2.05, "Hf203": 2.13, "Hf207": 2.13, "Hf137": 2.15}}, "broken_bonds_angstrom": {"Hf122–O142": 3.2}, "largest_move_of_a_host_atom_angstrom": {"within 5 Å": 0.25, "beyond": 0.49}, "near_atoms_angstrom": {"N251": [0.0, 0.0, 0.0], "Hf156": [-1.21, -1.65, 0.12], "Hf203": [1.83, -0.87, -0.65], "Hf207": [0.31, 1.58, 1.39], "Hf137": [-0.49, 0.89, -1.89], "O88": [-0.24, 2.47, -0.51], "O201": [0.55, -2.43, -0.98], "O91": [-1.72, -1.06, -1.83], "O158": [2.44, 1.16, -0.41], "O119": [2.25, -1.25, 1.23], "O216": [1.26, -0.23, -2.66], "O150": [-1.89, 1.76], "O96": [-0.86, -2.14, 2.07], "O166": [-3.03, -0.88, 0.77], "O246": [-0.3, 0.45, 3.27], "O222": [1.96, 1.23, 2.63], "O209": [-2.24, 2.0, -1.89]}}, "r²SCAN": {"bonds_angstrom": {"N251": {"Hf156": 2.04, "Hf207": 2.13, "Hf203": 2.13, "Hf137": 2.15}}, "largest_move_of_a_host_atom_angstrom": {"within 5 Å": 0.23, "beyond": 0.18}}}, "other_minima_without_the_electronic_search": {"r²SCAN": [{"eV_higher": 1.14, "bonded_to": "four Hf"}]}, "electrons": {"HSE06": {"oxide_edges_nearest_the_defect_in_the_clean_stack_eV": {"valence": -4.16}, "those_edges_as_the_layer_of_defects_shifts_them_eV": {"valence": -3.93, "conduction": 1.62}, "peaks_that_it_adds_in_that_gap": "none found", "bader_electrons_gained_by_the_electrode": -0.38, "bader_charges": {"N251": -1.79, "Hf156": 2.73, "Hf203": 2.67, "Hf207": 2.72, "Hf137": 2.69}, "their_changes_from_the_clean_stack": {"Hf156": -0.06, "Hf203": -0.03, "Hf207": -0.05, "Hf137": -0.05}, "spin_on_the_near_atoms_muB": 0.0, "shift_of_the_oxide's_bands_eV_by_distance_from_that_interface": {"4 Å": 0.11, "7 Å": 0.21, "10 Å": 0.21, "14 Å": 0.18, "16 Å": 0.12}}, "LAK": {"oxide_edges_nearest_the_defect_in_the_clean_stack_eV": {"valence": -3.51}, "those_edges_as_the_layer_of_defects_shifts_them_eV": {"valence": -3.26, "conduction": 1.33}, "peaks_that_it_adds_in_that_gap": "none found", "bader_electrons_gained_by_the_electrode": -0.4, "bader_charges": {"N251": -1.81, "Hf156": 2.73, "Hf207": 2.73, "Hf203": 2.68, "Hf137": 2.7}, "their_changes_from_the_clean_stack": {"Hf156": -0.06, "Hf207": -0.04, "Hf203": -0.03, "Hf137": -0.05}, "spin_on_the_near_atoms_muB": 0.0, "shift_of_the_oxide's_bands_eV_by_distance_from_that_interface": {"4 Å": 0.12, "7 Å": 0.22, "10 Å": 0.25, "14 Å": 0.17, "16 Å": 0.12}}, "r²SCAN": {"oxide_edges_nearest_the_defect_in_the_clean_stack_eV": {"valence": -3.4}, "those_edges_as_the_layer_of_defects_shifts_them_eV": {"valence": -3.16, "conduction": 1.29}, "peaks_that_it_adds_in_that_gap": "none found", "bader_electrons_gained_by_the_electrode": -0.37, "bader_charges": {"N251": -1.76, "Hf156": 2.68, "Hf207": 2.67, "Hf203": 2.62, "Hf137": 2.65}, "their_changes_from_the_clean_stack": {"Hf156": -0.06, "Hf207": -0.04, "Hf203": -0.03, "Hf137": -0.05}, "spin_on_the_near_atoms_muB": 0.0, "shift_of_the_oxide's_bands_eV_by_distance_from_that_interface": {"4 Å": 0.11, "7 Å": 0.21, "10 Å": 0.24, "14 Å": 0.17, "16 Å": 0.12}}}, "run_times": ["search of the defect's forms with the learned potential PET-MAD (250 atoms): 358 s on 16 vCPUs (AMD EPYC).", "relaxation with r²SCAN (250 atoms): 175 s on 16 vCPUs (AMD EPYC).", "single point with r²SCAN, 3 runs (250 atoms): 482 to 894 s each on 32 vCPUs (AMD EPYC, AMD EPYC 9755).", "relaxation with r²SCAN, 4 runs (250 atoms): 529 to 1,851 s each on 32 vCPUs (AMD EPYC, AMD EPYC 9755).", "relaxations with a learned potential, and not DFT (250 atoms): 11 s on one shared H100.", "single point with r²SCAN (250 atoms): 71 s on one H100.", "single point with HSE06, 2 runs (250 atoms): 222 to 262 s each on one H100.", "relaxation with HSE06 (250 atoms): 52 s on one H200.", "single point with HSE06 (250 atoms): 226 s on one H200.", "relaxation with HSE06, 2 runs (250 atoms): 45 to 82 s each on one H100.", "single point with LAK, 2 runs (250 atoms): 974 to 4,814 s each on 32 vCPUs (AMD EPYC, AMD EPYC 9755)."]}